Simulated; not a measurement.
{"formula": "Ca3ZnAl4O10", "space_group": "Pca2_1", "property": "Pockels effect", "method": {"name": "r²SCAN perturbation theory for χ⁽²⁾, the Raman tensors, the Born charges and the vibrations at Γ, in a clamped cell at 0 K and at low optical frequency", "program": "The DFT code, with our own scripts for combining those by Veithen, Gonze and Ghosez's formula", "known_error": "In our tests on ten bulk crystals with gaps over 1.5 eV in r²SCAN, a main entry was typically 16% from the measured one and 0.6 to 1.3 times it, but three or four times off against films of AlN and GaN, and other entries were rougher."}, "notes": ["r is in Voigt's notation, with x, y and z along a, b and c. Symmetry gives the entries that aren't listed, and all change sign in the inverted crystal.", "Each largest value is over all polarisations of the light and directions of the field. The field's sense, which isn't given, is the one that makes r positive, and its parts' signs follow that.", "A field E changes the refractive index n by −n³rE/2.", "r²SCAN can make the gap of an oxide of Zn far too narrow and the electrons' response too large, as in our tests it made ZnO's d₃₃ three times what Zu et al. (arXiv:2304.14532) measured.", "The remaining notes are on the crystal's structure and ground state.", "The gap in r²SCAN is typically 20 to 30% too narrow, by our tests."], "structure": {"cell": {"a": 16.749, "b": 5.124, "c": 10.688}, "sites": [["Ca", "4a", 0.1059, 0.2094, 0], ["Ca", "4a", 0.1096, 0.2089, 0.3517], ["Ca", "4a", 0.2087, 0.2294, 0.6612], ["Zn", "4a", 0.0797, 0.6485, 0.5221], ["Al", "4a", 0.0302, 0.1361, 0.6748], ["Al", "4a", 0.0754, 0.6338, 0.8207], ["Al", "4a", 0.1646, 0.764, 0.1718], ["Al", "4a", 0.248, 0.7038, 0.9209], ["O", "4a", 0.0045, 0.5098, 0.9235], ["O", "4a", 0.0579, 0.4666, 0.6806], ["O", "4a", 0.0716, 0.9293, 0.1721], ["O", "4a", 0.0719, 0.9749, 0.8078], ["O", "4a", 0.0851, 0.0151, 0.5471], ["O", "4a", 0.1656, 0.4272, 0.1715], ["O", "4a", 0.1697, 0.5087, 0.8622], ["O", "4a", 0.181, 0.4854, 0.4799], ["O", "4a", 0.212, 0.9115, 0.0408], ["O", "4a", 0.2143, 0.9076, 0.301]], "relaxed_in": "r²SCAN", "starting_structure": "a calculated one from the Materials Project"}, "values": {"largest_r_pm_per_V": 0.27, "largest_n3r_pm_per_V": 1.35, "largest_n3r_over_the_permittivity_along_the_field_pm_per_V": 0.14, "of_the_largest_r": {"light_polarised": "at θ = 40° from z and φ = 0° from x", "field": "at θ = 41° from z and φ = 180° from x", "electrons_part_pm_per_V": -0.01, "ions_part_pm_per_V": 0.28, "clamped_permittivity_along_the_field": 9.85, "vibrations_that_give_most": [{"frequency_cm-1": 161, "part_pm_per_V": 0.24, "kinetic_energy": "51% on Ca, 25% on O and 18% on Zn"}]}, "r_pm_per_V": {"r33": -0.23, "r51": 0.18, "r13": -0.17, "r23": 0.17, "r42": 0.07}, "electrons_parts_pm_per_V": {"r33": 0.01, "r51": -0.01, "r13": -0.01, "r23": -0.04, "r42": -0.04}, "ions_parts_pm_per_V": {"r33": -0.24, "r51": 0.19, "r13": -0.15, "r23": 0.2, "r42": 0.11}, "refractive_indices_for_light_polarised": {"along a": 1.715, "along b": 1.72, "along c": 1.714}}, "ground_state": {"method": "r²SCAN", "program": "dft", "energy_above_hull_meV_per_atom": 9, "magnetic_order": "none"}, "notes_on_the_results": {"notes": ["The electrons' response keeps r²SCAN's own gap, which is about 4.3 eV on its k-mesh, though a mesh can miss the band edges. The cell is clamped, as above its acoustic resonances, so the part that a piezoelectric strain adds is left out.", "An assumed error of 0.06 eV/Å² in the force constants could change the largest r by about 0.04 pm/V.", "The product n³r is largest for about the same light and field as r.", "The ratio of n³r to the clamped permittivity along the field is largest for about the same light and field as r."]}, "run_times": {"this_property": ["r²SCAN DFPT Raman tensors and χ⁽²⁾ with their ground state (72 atoms, 6 k-points, 30-point k-mesh for the density and further k-points of its own for the field's response): 8.2 min on 16 vCPUs (Intel Xeon).", "r²SCAN DFPT Γ-point phonons, permittivity and Born charges with their ground state (72 atoms, 12 k-points, further k-points of its own for the field's response): 17 min on 16 vCPUs (Intel Xeon).", "Together these used 6.6 vCPU-hours."]}}